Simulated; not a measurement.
{"formula": "Pr(HPO3)(H2PO2)·2H2O", "space_group": "P2_12_12_1", "property": "electric field gradients and quadrupole couplings", "method": {"name": "r²SCAN+rVV10", "program": "our DFT code", "known_error": "In our tests on 74 crystals, 83 quadrupole couplings of various elements lay typically 10% from the measured ones, and within 25% four times in five, though small ones can be far off."}, "notes": ["The gradients are for atoms at rest. Vzz is the tensor's principal value of largest size. A coupling is the size of eQVzz/h, for the isotope's tabulated quadrupole moment Q (Stone, IAEA, INDC(NDS)-0833, 2021). A site's number counts its element's sites in the structure's order.", "Our tests had no ²H. Where water or a CH₃, NH₃ or NH₄ group turns, a measured coupling is an average, and can be far smaller.", "Any hyperfine field from the 4f moments of Pr is left out.", "The remaining notes are on the crystal's structure and ground state.", "Pr is calculated as trivalent, with its 4f electrons held in the core, so their moment and levels are left out. Its PAW file is pslibrary's, regenerated with an added f projector that was set by agreement with VASP.", "Pr's filled 4f level can really lie above the anions' bands, and narrow the gap greatly.", "The gap in r²SCAN+rVV10 is usually too narrow, unless a real 4f level lies inside it."], "caution": "Some of these results are doubtful; see the notes after them.", "structure": {"cell": {"a": 6.6, "b": 7.153, "c": 16}, "sites": [["Pr", "4a", 0.1518, 0.16, 0.2285], ["H", "4a", -0.0198, 0.3476, 0.481], ["H", "4a", 0.0528, 0.7611, 0.5847], ["H", "4a", 0.142, 0.3018, 0.6163], ["H", "4a", 0.1994, 0.5576, 0.9876], ["H", "4a", 0.2103, 0.0059, 0.9113], ["H", "4a", 0.2365, 0.8485, 0.5351], ["H", "4a", 0.2354, 0.7801, 0.4042], ["P", "4a", 0.1452, 0.3997, 0.43], ["P", "4a", 0.1952, 0.3414, 0.6995], ["O", "4a", -0.0046, 0.8737, 0.7514], ["O", "4a", 0.0914, 0.5775, 0.3837], ["O", "4a", 0.1586, 0.4914, 0.1985], ["O", "4a", 0.1765, 0.8246, 0.2304], ["O", "4a", 0.1746, 0.13, 0.9321], ["O", "4a", 0.1727, 0.8406, 0.5904], ["O", "4a", 0.2069, 0.2316, 0.3785]], "relaxed_in": "r²SCAN+rVV10", "starting_structure": "a measured one from the Crystallography Open Database"}, "values": {"sites": {"Pr": {"Vzz_1e21_V_per_m2": null}, "H1": {"Vzz_1e21_V_per_m2": 1.64, "asymmetry": 0.01, "isotope": "2H", "quadrupole_coupling_size_MHz": 0.113, "highest_NQR_line_MHz": 0.086}, "H2": {"Vzz_1e21_V_per_m2": 3.46, "asymmetry": 0.12, "isotope": "2H", "quadrupole_coupling_size_MHz": 0.239, "highest_NQR_line_MHz": 0.186}, "H3": {"Vzz_1e21_V_per_m2": 1.72, "asymmetry": 0.01, "isotope": "2H", "quadrupole_coupling_size_MHz": 0.119, "highest_NQR_line_MHz": 0.089}, "H4": {"Vzz_1e21_V_per_m2": 1.6, "asymmetry": 0.01, "isotope": "2H", "quadrupole_coupling_size_MHz": 0.111, "highest_NQR_line_MHz": 0.083}, "H5": {"Vzz_1e21_V_per_m2": 3.6, "asymmetry": 0.12, "isotope": "2H", "quadrupole_coupling_size_MHz": 0.249, "highest_NQR_line_MHz": 0.194}, "H6": {"Vzz_1e21_V_per_m2": 3.3, "asymmetry": 0.14, "isotope": "2H", "quadrupole_coupling_size_MHz": 0.228, "highest_NQR_line_MHz": 0.179}, "H7": {"Vzz_1e21_V_per_m2": 3.39, "asymmetry": 0.13, "isotope": "2H", "quadrupole_coupling_size_MHz": 0.234, "highest_NQR_line_MHz": 0.183}, "P1": {"Vzz_1e21_V_per_m2": -0.98, "asymmetry": 0.3}, "P2": {"Vzz_1e21_V_per_m2": 2.21, "asymmetry": 0.43}, "O1": {"Vzz_1e21_V_per_m2": 7.64, "asymmetry": 0.09, "Vzz_axis": "towards a neighbouring P", "isotope": "17O", "quadrupole_coupling_size_MHz": 4.73, "highest_NQR_line_MHz": 1.42}, "O2": {"Vzz_1e21_V_per_m2": 8.32, "asymmetry": 0.25, "Vzz_axis": "towards a neighbouring P", "isotope": "17O", "quadrupole_coupling_size_MHz": 5.15, "highest_NQR_line_MHz": 1.53}, "O3": {"Vzz_1e21_V_per_m2": 7.47, "asymmetry": 0.13, "Vzz_axis": "towards a neighbouring P", "isotope": "17O", "quadrupole_coupling_size_MHz": 4.62, "highest_NQR_line_MHz": 1.38}, "O4": {"Vzz_1e21_V_per_m2": 7.43, "asymmetry": 0.2, "Vzz_axis": "towards a neighbouring P", "isotope": "17O", "quadrupole_coupling_size_MHz": 4.6, "highest_NQR_line_MHz": 1.37}, "O5": {"Vzz_1e21_V_per_m2": -12.6, "asymmetry": 0.87, "Vzz_axis": "at 90° to the line to its nearest atom, an H", "isotope": "17O", "quadrupole_coupling_size_MHz": 7.83, "highest_NQR_line_MHz": 2.11}, "O6": {"Vzz_1e21_V_per_m2": -13.0, "asymmetry": 0.79, "Vzz_axis": "at 88° to the line to its nearest atom, an H", "isotope": "17O", "quadrupole_coupling_size_MHz": 8.05, "highest_NQR_line_MHz": 2.2}, "O7": {"Vzz_1e21_V_per_m2": 8.19, "asymmetry": 0.46, "Vzz_axis": "towards a neighbouring P", "isotope": "17O", "quadrupole_coupling_size_MHz": 5.07, "highest_NQR_line_MHz": 1.46}}}, "ground_state": {"method": "r²SCAN+rVV10", "program": "our DFT code", "energy_above_hull_meV_per_atom": 43, "magnetic_order_without_4f_moments": "none"}, "notes_on_the_results": {"notes": ["In 10²¹ V/m², Vzz comes out as +6.26 (asymmetry 0.58) at Pr. That isn't given as a value, since the 4f electrons are frozen as a round shell, which leaves out their own gradient.", "By Löwdin's projections, O2's p orbital along the axis of Vzz holds 1.54 electrons, and the two across it 1.77 each on average; O5's p orbital along the axis of Vzz holds 1.90 electrons, and the two across it 1.58 each on average; O6's p orbital along the axis of Vzz holds 1.93 electrons, and the two across it 1.57 each on average. These counts move charge from anions to cations, so they compare only between sites with like neighbours, and to about 0.03 electron. In our tests such counts followed large changes of a gradient, but not always those of about 10%.", "Where the asymmetry is near 1, Vzz's sign and axis say little."]}, "run_times": {"this_property": ["Our DFT code, r²SCAN+rVV10 single point with electric field gradients (68 atoms, 60 k-points): 41 s on 16 vCPUs (AMD EPYC).", "Our DFT code, r²SCAN+rVV10 single point (68 atoms, 60 k-points): 80 s on 16 vCPUs (AMD EPYC).", "Together these used 32 vCPU-minutes."]}}